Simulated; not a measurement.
{"molecule": "Ru(acac)2(cod)", "what": "The cross section and rate for the ionisation of bis(acetylacetonato)(1,5-cyclooctadiene)ruthenium by electrons, with its polarisability, in the gas", "formula": "C18H26O4Ru", "ligands": {"acac": "acetylacetonato", "cod": "1,5-cyclooctadiene"}, "about": "Each species is calculated as one molecule in vacuum, in its lowest form found. Molecules are chosen to fill series, and some have never been made.", "series": ["The ions of Ru(acac)ₙ(cod), in the gas"], "method": {"structure": "The lowest form found of the neutral, a singlet, from starts that the learned potential OrbMol-v2 proposed. It was relaxed in ωB97X-D3(BJ), in PySCF.", "cross_section": "The binary-encounter-Bethe (BEB) model of Kim and Rudd (Phys. Rev. A 50, 3954), a formula with no fitted constant, on the binding and kinetic energies of Hartree–Fock orbitals from PySCF 2.15.1. Those are in def2-TZVP. The level with the largest share (35%) of the orbital that ωB97X-D3(BJ)'s ion lacks is moved to ωB97M-V's vertical ionisation energy, as is any that lies above that, and the others keep Hartree–Fock's energies, which are often too deep. The rates depend strongly on those levels, so they're rougher than the peak. It's the total over all the ions that a collision gives, but leaves out excitation followed by autoionisation. Orbitals of like energies are listed together. Atoms beyond Ne have that basis uncontracted, and SBKJC core potentials, after Huo and Kim (Chem. Phys. Lett. 319, 576). Ionisation from those cores is left out.", "dipole_and_polarisability": "ωB97M-V without its VV10 term, in PySCF, with all electrons in x2c-TZVPPall and diffuse functions. The polarisability is the electronic part alone, from the dipole in small static fields."}, "checks_against_measurements": ["On 1 measured peak cross section of a transition metal's compound, BEB on Hartree–Fock's levels is off by 0.30 Å² (2.0%), but that is too few to judge. BEB on G₀W₀'s levels is off by 9.7%.", "The rates, and the cross sections away from the peak, aren't checked.", "On 16 measured polarisabilities (of hydrides, halides, three metallocenes and OsO4), ωB97M-V is off by a mean of 0.31 Å³ (3.6%), which passes the limit of 6% that was set beforehand, as do its trends. It had no case like this one, so this counts as unchecked."], "vertical_ionisation_energy_eV": {"ωB97M-V": 6.86, "PBE0-D3(BJ)": 6.6, "r²SCAN-D4": 6.44, "B2GP-PLYP-D3(BJ)": 6.85}, "Hartree–Fock_orbitals_[binding_eV,kinetic_eV,electrons]": [[8.2, 46.2, 2, "moved to the ionisation energy"], [8.6, 40.6, 2], [9.8, 60.7, 2], [9.9, 53.3, 2], [10.1, 49.2, 4], [10.4, 59.8, 2], [11.4, 55.4, 4], [12.2, 40.8, 2], [12.2, 51.1, 2], [12.4, 39.7, 2], [12.5, 49.8, 2], [13.1, 37.8, 4], [13.5, 42.8, 6], [13.7, 38.4, 2], [14.2, 35.6, 4], [14.5, 34.2, 4], [14.7, 42.1, 2], [15.0, 29.2, 2], [15.0, 34.1, 4], [15.3, 35.4, 2], [15.5, 28.6, 2], [15.7, 34.4, 4], [15.8, 30.3, 2], [15.9, 43.4, 2], [16.0, 39.0, 2], [16.3, 31.4, 4], [17.0, 29.9, 4], [17.6, 36.3, 4], [18.2, 47.2, 4], [18.4, 28.8, 2], [18.9, 34.3, 2], [19.1, 52.8, 2], [20.0, 47.7, 2], [20.5, 36.5, 2], [21.5, 46.7, 4], [22.1, 36.6, 2], [24.6, 37.3, 2], [25.6, 37.9, 6], [27.1, 39.8, 4], [28.4, 39.1, 4], [28.4, 43.6, 4], [30.4, 35.7, 2], [36.9, 70.2, 8], [59.6, 60.0, 6], [87.1, 37.3, 2], [305.8, 435.9, 36], [558.4, 794.4, 8]], "BEB_cross_section_Å²": {"8 eV": 0.286, "10 eV": 1.05, "12 eV": 2.79, "15 eV": 6.89, "20 eV": 17.2, "30 eV": 33.7, "50 eV": 48.5, "70 eV": 52.3, "100 eV": 51.8, "200 eV": 42.1, "500 eV": 25.2, "1000 eV": 15.4}, "its_peak": {"eV": 80, "Å²": 52.6}, "BEB_rate_coefficient_for_Maxwellian_electrons_m³_per_s": {"kT = 2 eV": {"value": 1.7e-15, "with_the_methods'_highest_and_lowest_ionisation_energies": [1.7e-15, 2e-15]}, "kT = 3 eV": {"value": 1.1e-14, "with_the_methods'_highest_and_lowest_ionisation_energies": [1.1e-14, 1.2e-14]}, "kT = 5 eV": {"value": 6.6e-14, "with_the_methods'_highest_and_lowest_ionisation_energies": [6.6e-14, 6.9e-14]}, "kT = 10 eV": {"value": 3.4e-13, "with_the_methods'_highest_and_lowest_ionisation_energies": [3.4e-13, 3.5e-13]}}, "in_ωB97M-V": {"dipole_moment_D": 0.78, "mean_polarisability_Å³": 39.2}, "atoms_in_ωB97X-D3(BJ)_Å": "Ru 0.000 0.000 0.000; C 2.265 3.610 0.875; C 1.874 2.323 0.184; O 0.791 1.811 0.590; C 2.708 1.802 -0.823; C 2.458 0.637 -1.569; C 3.461 0.213 -2.618; O 1.454 -0.133 -1.477; H 3.215 4.018 0.504; H 2.343 3.423 1.957; H 1.466 4.353 0.728; H 3.621 2.351 -1.051; H 2.946 0.093 -3.584; H 4.287 0.928 -2.729; H 3.867 -0.772 -2.339; C 2.902 -1.658 2.785; C 1.631 -1.000 2.298; O 1.513 -0.938 1.041; C 0.701 -0.519 3.240; C -0.530 0.087 2.936; C -1.415 0.553 4.071; O -1.020 0.296 1.785; H 2.972 -1.685 3.881; H 2.949 -2.684 2.390; H 3.764 -1.110 2.376; H 0.953 -0.631 4.294; H -2.412 0.099 3.962; H -1.004 0.302 5.058; H -1.541 1.644 3.995; C -3.041 -0.106 -0.511; C -2.682 -1.407 0.232; C -1.221 -1.786 0.100; C -0.518 -1.793 -1.100; C -1.141 -1.480 -2.455; C -1.024 0.002 -2.860; C -0.999 0.944 -1.674; C -1.885 0.882 -0.603; H -3.880 0.383 0.006; H -3.404 -0.329 -1.526; H -2.901 -1.283 1.301; H -3.316 -2.240 -0.124; H -0.808 -2.368 0.932; H 0.421 -2.352 -1.126; H -2.196 -1.796 -2.445; H -0.650 -2.101 -3.219; H -1.851 0.281 -3.540; H -0.093 0.148 -3.425; H -0.462 1.887 -1.833; H -1.962 1.767 0.033", "run_times": ["ωB97X-D3(BJ) relaxations of a neutral species, with its vibrations, and its single points in four functionals and with spin–orbit coupling, and its ions at that structure, its Hartree–Fock orbitals and its dipole in small fields, in PySCF (49 atoms): 8,663 s on 60 vCPUs (AMD EPYC).", "ωB97X-D3(BJ) single points of a neutral and its cation, with the neutral's Hartree–Fock orbitals, in PySCF (49 atoms): 131 s on 60 vCPUs (Intel Xeon)."]}